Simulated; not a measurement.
{"formula": "C12H8Cl2CoN4S2", "space_group": "P-1", "property": "surface energy and band edges", "of": {"face": "(0 0 1)", "termination": "Cl, with Cl at 0.28 Å, H at 0.74 Å and C at 1.52 Å beneath it as cut"}, "method": {"name": "r²SCAN+rVV10 on a slab, with HSE06 for the band edges that are marked so", "program": "dft", "known_error": "Magnets with a gap are untested, and on ten faces of other crystals ionisation energies were on average 0.8 eV too low in r²SCAN and 0.4 eV off in HSE06, and up to 1.7 and 1.1 too low."}, "notes": ["The slab was started in the crystal's magnetic order, and no other was tried at the face.", "Layers, chains or molecules can stay where they began, with forces under the limit, so the outer atoms' moves are unsure.", "The moments are sizes, for each element's outermost atoms, however deep those lie. Each is within a sphere whose radius is about 0.4 of its atom's shortest bond, so a change in that bond at the face changes the value by that alone.", "The cut isn't flat, but goes round some atoms.", "The cut breaks no bond between nearest neighbours.", "The slab's atoms weren't shaken in DFT, so any distortion that orders the orbitals at the face may have been missed. In our tests with a U on six faces whose ions have a choice of orbitals, shaking lowered two surface energies, by 12 and 23%.", "The slab is bare and stoichiometric. A learned potential (PET-OMat) chose its cut, and r²SCAN+rVV10 relaxed it from the crystal's own positions, with its middle held. A reconstruction may have been missed.", "The remaining notes are on the crystal's structure and ground state.", "Without a U, the gap in r²SCAN+rVV10 of a compound with moments on an open d shell can be several times too narrow.", "r²SCAN+rVV10 can choose the wrong magnetic order, or give one to a crystal that really has none."], "caution": "The crystal's structure or ground state is in some doubt; see the notes after the results.", "values": {"surface_energy_J_per_m2": 0.13, "ionisation_energy_eV": 4.4, "electron_affinity_eV": 3.44, "ionisation_energy_hse06_eV": 5.21, "electron_affinity_hse06_eV": 2.4, "gap_at_face_eV": 0.97, "tensile_surface_stress_averaged_over_directions_N_per_m": 0.0, "outer_atoms_move_out_from_slab_middle_A": {"Cl": -0.12}, "moment_within_spheres_of_topmost_atoms_μB": {"Co": {"least": 0.8, "greatest": 2.44}}, "their_moment_within_spheres_in_the_crystal_μB": {"Co": {"least": 0.8, "greatest": 2.45}}}, "structure": {"cell": {"a": 7.983, "b": 9.184, "c": 10.438, "alpha": 72.77, "beta": 83.65, "gamma": 81.29}, "sites": [["Co", "1a", 0, 0, 0], ["Co", "1e", 0.5, 0.5, 0], ["C", "2i", 0.0121, 0.8648, 0.7622], ["C", "2i", 0.0355, 0.1608, 0.3521], ["C", "2i", 0.1121, 0.6454, 0.0971], ["C", "2i", 0.1932, 0.0921, 0.3969], ["C", "2i", 0.2364, 0.979, 0.217], ["C", "2i", 0.2412, 0.4274, 0.6978], ["C", "2i", 0.2853, 0.5419, 0.5838], ["C", "2i", 0.2979, 1.0019, 0.3275], ["C", "2i", 0.3075, 0.4188, 0.8175], ["C", "2i", 0.3932, 0.6429, 0.5931], ["C", "2i", 0.396, 0.8436, 0.9294], ["C", "2i", 0.4532, 0.6261, 0.7164], ["N", "2i", 0.0542, 0.7746, 0.0808], ["N", "2i", 0.0845, 0.0444, 0.1719], ["N", "2i", 0.4118, 0.516, 0.8279], ["N", "2i", 0.4554, 0.7144, 0.9624], ["H", "2i", 0.0469, 0.7667, 0.5963], ["H", "2i", 0.1329, 0.8111, 0.8028], ["H", "2i", 0.1561, 0.3471, 0.6958], ["H", "2i", 0.2751, 0.3319, 0.9088], ["H", "2i", 0.3124, 0.9064, 0.1619], ["H", "2i", 0.4244, 0.952, 0.3566], ["H", "2i", 0.4319, 0.7322, 0.5061], ["H", "2i", 0.4616, 0.2981, 0.273], ["S", "2i", 0.1914, 0.4672, 0.1208], ["S", "2i", 0.309, 0.0219, 0.8857], ["Cl", "2i", 0.2074, 0.5612, 0.4313], ["Cl", "2i", 0.2581, 0.1163, 0.541]], "relaxed_in": "r²SCAN+rVV10", "starting_structure": "a measured one from the Crystallography Open Database", "slab": {"atoms": 174, "thickness_A": 29.8, "surface_cell": {"a": 7.98, "b": 9.18, "gamma": 81.3}}}, "ground_state": {"method": "r²SCAN+rVV10", "program": "dft", "energy_above_hull_meV_per_atom": 341, "magnetic_order": "ferrimagnetic", "kind_of_order_is_decided_in_this_method": false}, "notes_on_the_results": {"notes": ["The remaining notes are on the crystal's structure and ground state.", "Its volume ends 6% smaller than in the measured structure from which it began. The calculation leaves out thermal and zero-point expansion.", "An atom of Co has a shortest bond of 1.88 Å, against 2.05 in the starting structure. So it may have ended in a lower spin state than the real crystal's, and then the structure, moments and gap aren't the real one's.", "The magnetic order is undecided, since the lowest states are too close to rank with confidence."]}, "run_times": {"this_property": ["The learned potential PET-OMat, first guess at the structure, which DFT may not use (58 atoms): 30 s on 4 vCPUs (Intel Xeon).", "The learned potential PET-OMat, screening and relaxations of candidate slabs, 6 runs: from 7 s (at most 96 atoms) to 25 min (at most 200 atoms, 13 faces) on 16 vCPUs, summing to 38 min.", "r²SCAN+rVV10 relaxation in a fixed cell, 6 runs (spin-polarised, cell with vacuum): from 5.5 min (116 atoms, 6 k-points, 6 steps) to 25 min (174 atoms, 9 k-points, 14 steps) on 16 vCPUs (Intel Xeon), summing to 75 min.", "r²SCAN+rVV10 single point, 13 runs (spin-polarised): from 79 s (58 atoms, 54 k-points) to 16 min (174 atoms, 12 k-points, cell with vacuum) on 16 vCPUs (Intel Xeon), summing to 80 min.", "r²SCAN+rVV10 single point with band energies, 5 runs (spin-polarised): from 58 s (58 atoms, 12 k-points, bands at 1 k-point) to 23 min (174 atoms, 12 k-points, bands at 14 k-points, cell with vacuum) on 16 vCPUs (Intel Xeon), summing to 50 min.", "HSE06 single point with band energies (58 atoms, 12 k-points, bands at 2 k-points, spin-polarised): 2.0 min on 32 vCPUs (AMD EPYC).", "HSE06 single point, 3 runs (116 atoms, spin-polarised, cell with vacuum): from 17 min (4 k-points) to 28 min (6 k-points) on 16 vCPUs (Intel Xeon), summing to 72 min.", "Together these used 85 vCPU-hours.", "These runs were for 3 cuts of its faces together."]}}